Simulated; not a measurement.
{"formula": "NiPt3", "space_group": "Pmmm", "property": "band gap", "method": {"name": "HSE06, without phonons or spin–orbit coupling", "program": "dft", "known_error": "In our tests HSE06 closed several narrow gaps, of up to 0.3 eV, and an optical one of 0.75 eV. A zero can also be false where the real crystal has a lower symmetry."}, "notes": ["The remaining notes are on the crystal's structure and ground state.", "r²SCAN can give a metal moments that are too large, or that the real one lacks, and can choose the wrong order."], "values": {"band_gap_eV": 0.0}, "structure": {"cell": {"a": 2.739, "b": 3.799, "c": 5.514}, "sites": [["Ni", "1a", 0, 0, 0], ["Pt", "1c", 0, 0, 0.5], ["Pt", "2t", 0.5, 0.5, 0.239]], "relaxed_in": "r²SCAN", "starting_structure": "a calculated one from the Alexandria database"}, "ground_state": {"method": "r²SCAN", "program": "dft", "energy_above_hull_meV_per_atom": 47, "band_gap_eV": 0.0, "band_gap_with_spin_orbit_eV": 0.0, "magnetic_order": "ferromagnetic"}, "notes_on_the_results": {"notes": ["Neither spin has a gap at the Fermi level in HSE06.", "The remaining notes are on the crystal's structure and ground state.", "Another structure of this formula, one built by analogy with a form of CoPt₃, in space group R-3m, lies 43 meV per atom below the crystal."]}, "run_times": {"this_property": ["HSE06 single point with band energies (4 atoms, 256 k-points, bands at 8 k-points, spin-polarised): 2.6 min on 16 vCPUs (AMD EPYC).", "HSE06 single point (4 atoms, 256 k-points, spin-polarised): 87 s on 16 vCPUs (AMD EPYC).", "Together these used 66 vCPU-minutes."]}}